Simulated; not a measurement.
{"formula": "Ba6IrPtAg2", "space_group": "R3", "property": "Mössbauer parameters", "of": {"nucleus": "193Ir"}, "method": {"name": "r²SCAN", "program": "dft", "known_error": "These runs use's own PAW data, which differ from the ground state's."}, "notes": ["Spin–orbit coupling is left out, which can move the gradients at and beside Ir and Pt. In our tests it moved some heavy elements' by next to nothing, and Bi's in Bi₂Se₃ by over half."], "values": {"sites": {"Ir": {"isomer_shift_mm_per_s": 3.17, "quadrupole_splitting_mm_per_s": -0.23, "Vzz_1e21_V_per_m2": -1.52, "asymmetry": 0, "Vzz_axis": "along c"}}}, "structure": {"cell": {"a": 8.18, "c": 21.671}, "sites": [["Ba", "9b", 0.0002, 0.3887, 0], ["Ba", "9b", 0.0125, 0.6174, 0.4972], ["Ir", "3a", 0, 0, 0.744], ["Pt", "3a", 0, 0, 0.2446], ["Ag", "3a", 0, 0, 0.445], ["Ag", "3a", 0, 0, 0.946]], "relaxed_in": "r²SCAN", "starting_structure": "a calculated one from the Alexandria database"}, "ground_state": {"method": "r²SCAN", "program": "dft", "energy_above_hull_meV_per_atom": 80, "magnetic_order": "none"}, "notes_on_the_results": {"notes": ["The parameters are for atoms at rest. Velocities are for the γ ray of 73 keV. The splitting has the sign of eQVzz, for the ground level's tabulated quadrupole moment Q of +751 mb (Stone, IAEA, INDC(NDS)-0833, 2021).", "By Löwdin's projections in the DFT code, Ir's d orbitals hold 8.36 electrons, and dxy + dx²−y² − (dxz + dyz)/2 − dz² is +0.01, with z along the axis of Vzz. These counts move charge from anions to cations, so they compare only between sites with like neighbours, and to about 0.03 electron. A positive imbalance makes Vzz more positive, but uneven p orbitals, which aren't counted, often outweigh it.", "The isomer shift is against Ir metal, from the density at the nucleus by a straight line that is fitted to the measured shifts of 7 sites. So few sites make the known error itself unsure, and five of them are complex ions, which we calculated in salts of our own choice."]}, "run_times": {"this_property": ["r²SCAN single point with electric field gradients (10 atoms, 10×10×10 k-mesh): 87 s on 16 vCPUs (Intel Xeon).", "r²SCAN single point with electric field gradients on a coarser k-mesh as a check (10 atoms, 448 k-points): 1.9 min on 4 vCPUs (Intel Xeon).", "r²SCAN single point (10 atoms, 6×6×6 k-mesh): 33 s on 16 vCPUs (Intel Xeon).", "Together these used 39 vCPU-minutes."]}}